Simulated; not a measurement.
{"formula": "Ag3Zn", "space_group": "C2/m", "property": "plasma frequency and Fermi velocity", "method": {"name": "r²SCAN", "program": "The DFT code and BoltzTraP2 26.3.1", "known_error": "In our tests on 28 metals, its plasma frequencies missed the measured ones by 13% in the median and were mostly too high, most of all in the magnets Fe and FeSn, at 1.7 and 2.6 times the measured."}, "notes": ["BoltzTraP2 interpolated the bands from 2130 irreducible k-points. The sums over the Fermi surface are at 300 K, without spin–orbit coupling. The plasma frequency is Drude's, unscreened. All electrons are taken to have one mean free path λ, which isn't calculated. Correlations that make electrons heavier are left out."], "structure": {"cell": {"a": 9.529, "b": 2.901, "c": 4.899, "beta": 102.99}, "sites": [["Ag", "2a", 0, 0, 0], ["Ag", "4i", 0.2409, 0, 0.7428], ["Zn", "2d", 0, 0.5, 0.5]], "relaxed_in": "r²SCAN", "starting_structure": "a calculated one from the Alexandria database"}, "values": {"plasma_frequency_eV": 8.45, "rms_fermi_velocity_1e5_m_per_s": 13.3, "resistivity_times_mean_free_path_1e-16_ohm_m2": 9.48, "lowest_plasma_frequency_eV": 8.27, "highest_plasma_frequency_eV": 8.64, "resistivity_times_mean_free_path_along_best_axis_1e-16_ohm_m2": 9.2, "resistivity_times_mean_free_path_along_worst_axis_1e-16_ohm_m2": 9.69}, "ground_state": {"method": "r²SCAN", "program": "dft", "energy_above_hull_meV_per_atom": 15, "magnetic_order": "none"}, "notes_on_the_results": {"notes": ["The plasma frequency is 8.64 eV at 4° from a, 8.44 at 4° from the normal to the ab plane and 8.27 along b, with a root mean square of 8.45. On their own k-mesh, these sums have 0.26 states per eV and atom at the Fermi level.", "The resistivity times λ is 9.20 × 10⁻¹⁶ Ω m² along [10−1], 9.57 along b and 9.69 at 24° from the normal to the ab plane, with a harmonic mean of 9.48."]}, "run_times": {"this_property": ["r²SCAN single point with band energies, 3 runs (4 atoms, 756 k-points): from 11 s (bands at 282 k-points) to 14 s (bands at 320 k-points) on 4 vCPUs (AMD EPYC), summing to 37 s.", "r²SCAN single point with band energies, 3 runs (4 atoms, 756 k-points): from 7 s (bands at 1,065 k-points) to 9 s (bands at 900 k-points) on 16 vCPUs (AMD EPYC), summing to 24 s.", "BoltzTraP2, band interpolation and Boltzmann transport, 3 runs (4 atoms, 3 bands): from 6 s (282 irreducible k-points) to 28 s (2,130 irreducible k-points) on 4 vCPUs (AMD EPYC), summing to 43 s.", "Together these used 12 vCPU-minutes."]}}